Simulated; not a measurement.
{"material": "amorphous Si₇₉La₂₁ oxynitride with 21% N", "family": "silicate glasses and oxynitrides", "design": {"base": "Si", "second": "La", "second_percent": 21, "third": null, "third_percent": 0, "fourth": null, "fourth_percent": 0, "nitrogen": 21}, "nominal_atomic_percent": {"La": 7.74, "N": 13.26, "O": 49.9, "Si": 29.1}, "method": "One cell of this glass, which learned potentials quenched from the melt and DFT then relaxed. One cell's values scatter about the glass's. Springs kept the hot anions from pairing. So fast a quench leaves more disorder than a real glass has, and the composition may really crystallise or unmix. VASP then calculated the cells in r²SCAN+rVV10 at one k-point, without spin. A cell counts as relaxed if no force is over 0.15 eV/Å. A learned potential proposes how the ions follow a strain or a field, and directions in which it slides are pinned. That can leave one cell's modulus a fifth too high. The moduli are Voigt's averages, an upper bound. Neighbours are counted within 1.32 times the cation's usual distance to its three nearest anions, and their means are over the cations. The mean bond length averages each kind of bond's median. The formation energy is from the elements' crystals and molecules, whose runs had their own cutoff and k-meshes, with no correction. The electrons' responses are plain r²SCAN's. The spectrum is of independent electrons on a finer mesh, with the empty bands raised by HSE06's shift. Tauc's line is fitted where α is 30,000 to 200,000 per cm, and no gap is given where it ends well below the cells' lowest transitions. The index is at 633 nm, from ε∞ in a finite field, with that spectrum's dispersion.", "check_against_measurements": {"summary": "Against measurements on dense films and bulk glasses of oxides and oxynitrides, this method's mean error, and its root-mean-square error in a change, were: density 1% low and 5% (45 cases); Young's modulus 18% low and 21% (29 cases); index 1% high and 3% (34 cases); dielectric constant κ 3% low and 37% (76 cases); Tauc gap 13% low and 23% (31 cases, and 1 with no value). Over amorphous materials of all sorts, they were 1% high and 2% for 50 bond lengths, and 1% high and 13% for 53 coordination numbers. No formation energy or thermal conductivity was compared.", "properties": {"density": {"bar": "met", "least_change_taken_as_resolved": "12%"}, "Young's modulus": {"bar": "missed, with an error in a change of 21% (23% among films), against a bar of 11% and 64% for predicting no change", "least_change_taken_as_resolved": "26%"}, "refractive index": {"bar": "missed, with an error in a change of 4.1% among films, against a bar of 3.5% and 19% for predicting no change", "least_change_taken_as_resolved": "7%"}, "dielectric constant κ": {"bar": "missed, with an error in a change of 37% (45% among films), against a bar of 15% and 90% for predicting no change", "least_change_taken_as_resolved": "57%"}, "Tauc gap": {"bar": "missed, with an error in a change of 23%, against a bar of 9% and 39% for predicting no change", "least_change_taken_as_resolved": "26%"}, "mean bond length": {"bar": "missed, with an error in a change of 2.7% among films, against a bar of 2% and 22% for predicting no change", "least_change_taken_as_resolved": "4%"}, "mean coordination number": {"bar": "missed, with an error in a change of 13% (15% among films), against a bar of 10% and 69% for predicting no change", "least_change_taken_as_resolved": "17%"}}}, "atoms_in_the_cell": {"La": 8, "N": 14, "O": 51, "Si": 30}, "density_g_per_cm3": 3.633, "youngs_modulus_gpa": 93.211, "mean_coordination": 4.605, "mean_bond_length_angstrom": 1.936, "formation_energy_ev_per_atom": -2.696, "static_dielectric_constant": 9.748, "refractive_index": 1.766, "tauc_gap_ev": 5.644, "bulk_modulus_gpa": 80.8, "shear_modulus_gpa": 35.639, "electronic_dielectric_constant": 3.062, "hse06_gap_between_levels_at_gamma_ev": 4.582, "failures": [], "structure_from_the_learned_potential": {"cubic_cell_side_angstrom": 11.065, "positions_angstrom": {"La": [[9.644, 0.039, 0.103], [5.178, 2.558, 6.21], [7.767, 9.87, 7.745], [4.836, 10.014, 2.443], [9.627, 1.562, 5.561], [7.013, 2.343, 2.529], [10.84, 7.288, 9.827], [1.491, 5.713, 2.409]], "N": [[0.018, 6.903, 4.136], [0.01, 2.88, 7.299], [3.883, 0.502, 6.759], [1.574, 4.459, 4.579], [4.0, 6.168, 0.601], [6.905, 6.392, 0.405], [6.503, 5.5, 5.813], [8.93, 8.358, 3.995], [3.786, 8.804, 7.055], [1.124, 0.412, 6.685], [2.234, 6.605, 6.252], [4.97, 10.695, 0.133], [0.186, 8.7, 5.89], [7.233, 10.809, 3.29]], "O": [[8.664, 5.561, 4.285], [5.5, 9.833, 5.078], [4.773, 7.392, 4.809], [6.365, 8.029, 6.754], [7.447, 3.181, 4.751], [4.571, 6.303, 7.514], [8.639, 7.935, 9.685], [2.668, 2.012, 5.042], [9.249, 5.469, 10.897], [9.073, 9.777, 1.665], [8.959, 4.157, 6.469], [1.364, 6.361, 0.081], [4.989, 1.52, 1.928], [2.906, 8.655, 2.706], [4.138, 4.873, 4.867], [0.171, 2.101, 4.133], [2.255, 2.77, 2.575], [4.854, 3.574, 8.7], [2.395, 2.294, 8.563], [3.055, 4.124, 7.006], [0.556, 1.674, 0.921], [9.954, 4.817, 8.782], [6.667, 1.985, 7.955], [7.46, 0.282, 6.01], [7.534, 10.633, 9.966], [6.971, 6.294, 8.619], [9.29, 6.583, 2.013], [5.642, 8.12, 1.866], [2.849, 10.369, 9.129], [5.52, 1.272, 4.438], [10.871, 5.912, 6.795], [9.809, 10.661, 7.229], [7.892, 4.251, 1.739], [9.775, 10.541, 4.294], [10.975, 4.134, 1.826], [5.654, 5.743, 2.893], [5.78, 2.18, 10.626], [3.108, 1.719, 0.22], [0.685, 9.232, 8.32], [7.561, 3.763, 9.621], [6.083, 8.437, 9.916], [0.576, 9.634, 10.762], [9.841, 2.911, 10.695], [2.687, 7.18, 9.098], [9.262, 1.783, 1.815], [2.266, 0.081, 2.119], [2.453, 10.448, 4.57], [2.678, 4.701, 9.667], [0.446, 9.367, 3.09], [5.432, 10.399, 8.542], [0.537, 0.683, 9.218]], "Si": [[10.369, 4.393, 7.265], [0.206, 10.024, 6.955], [6.265, 2.835, 9.228], [3.226, 7.252, 7.547], [7.906, 4.615, 5.317], [0.996, 1.697, 7.946], [10.541, 8.963, 4.34], [8.261, 5.653, 1.137], [1.961, 9.853, 3.111], [1.579, 2.849, 4.106], [9.084, 4.137, 9.977], [2.681, 5.012, 5.675], [1.279, 10.284, 9.479], [3.219, 3.686, 8.571], [3.929, 10.352, 7.883], [7.184, 7.239, 10.005], [5.988, 10.075, 10.095], [5.329, 5.905, 4.473], [8.609, 9.888, 3.197], [0.582, 6.969, 5.76], [2.082, 1.572, 1.48], [9.446, 6.792, 3.614], [4.689, 1.259, 0.377], [6.166, 6.441, 7.24], [10.406, 2.783, 1.228], [5.424, 6.62, 1.376], [5.03, 8.557, 5.89], [2.866, 6.139, 10.476], [6.499, 0.043, 4.754], [2.57, 0.525, 5.723]]}}, "structure_relaxed_by_dft": {"cubic_cell_side_angstrom": 11.068, "positions_angstrom": {"La": [[9.646, 0.023, 0.109], [5.177, 2.541, 6.225], [7.727, 9.953, 7.742], [4.837, 10.007, 2.452], [9.652, 1.559, 5.546], [6.997, 2.349, 2.515], [10.843, 7.268, 9.79], [1.474, 5.734, 2.393]], "N": [[0.011, 6.923, 4.141], [0.005, 2.867, 7.285], [3.876, 0.5, 6.763], [1.59, 4.473, 4.568], [3.998, 6.189, 0.62], [6.915, 6.395, 0.401], [6.525, 5.523, 5.819], [8.918, 8.35, 3.996], [3.785, 8.811, 7.059], [1.119, 0.405, 6.685], [2.241, 6.602, 6.255], [4.944, 10.679, 0.144], [0.182, 8.7, 5.895], [7.23, 10.819, 3.284]], "O": [[8.689, 5.537, 4.275], [5.514, 9.851, 5.1], [4.791, 7.406, 4.811], [6.371, 8.05, 6.768], [7.42, 3.194, 4.739], [4.584, 6.31, 7.525], [8.656, 7.951, 9.683], [2.663, 2.02, 5.053], [9.251, 5.483, 10.88], [9.064, 9.769, 1.668], [8.961, 4.146, 6.466], [1.363, 6.365, 0.074], [4.973, 1.511, 1.929], [2.903, 8.64, 2.714], [4.16, 4.885, 4.882], [0.179, 2.112, 4.106], [2.273, 2.76, 2.571], [4.854, 3.554, 8.706], [2.388, 2.296, 8.574], [3.059, 4.122, 7.009], [0.55, 1.671, 0.929], [9.963, 4.809, 8.776], [6.668, 1.963, 7.967], [7.465, 0.334, 5.99], [7.521, 10.641, 9.994], [6.992, 6.295, 8.623], [9.304, 6.582, 2.006], [5.678, 8.124, 1.887], [2.844, 10.364, 9.148], [5.501, 1.279, 4.43], [10.872, 5.914, 6.798], [9.802, 10.653, 7.245], [7.917, 4.246, 1.727], [9.771, 10.532, 4.301], [10.977, 4.136, 1.827], [5.673, 5.747, 2.898], [5.788, 2.163, 10.64], [3.104, 1.721, 0.209], [0.688, 9.229, 8.326], [7.562, 3.76, 9.622], [6.086, 8.434, 9.916], [0.561, 9.619, 10.771], [9.854, 2.917, 10.695], [2.68, 7.182, 9.099], [9.249, 1.778, 1.806], [2.269, 0.068, 2.099], [2.46, 10.458, 4.557], [2.694, 4.708, 9.676], [0.443, 9.371, 3.088], [5.415, 10.415, 8.565], [0.529, 0.673, 9.224]], "Si": [[10.375, 4.385, 7.26], [0.2, 10.021, 6.961], [6.268, 2.823, 9.241], [3.229, 7.257, 7.548], [7.911, 4.615, 5.316], [0.991, 1.69, 7.95], [10.54, 8.943, 4.337], [8.271, 5.658, 1.129], [1.959, 9.851, 3.103], [1.593, 2.858, 4.096], [9.088, 4.14, 9.974], [2.693, 5.012, 5.678], [1.273, 10.276, 9.497], [3.218, 3.684, 8.578], [3.917, 10.357, 7.896], [7.201, 7.249, 10.006], [5.974, 10.068, 10.114], [5.35, 5.917, 4.478], [8.601, 9.882, 3.203], [0.589, 6.972, 5.763], [2.083, 1.566, 1.472], [9.444, 6.788, 3.61], [4.68, 1.245, 0.377], [6.18, 6.455, 7.249], [10.402, 2.782, 1.23], [5.438, 6.629, 1.377], [5.029, 8.573, 5.899], [2.873, 6.153, 10.48], [6.499, 0.062, 4.743], [2.566, 0.524, 5.722]]}}, "run_times": ["melt and quench on the learned potential PET-MAD-S 1.6 (with VASP's single points, to correct its pressure), 6 runs (95 to 103 atoms): 5,877 to 8,955 s each on 4 vCPUs (AMD EPYC).", "r²SCAN+rVV10 relaxation in VASP, 6 runs (95 to 103 atoms): 268 to 1,164 s each on 16 vCPUs (AMD EPYC, Intel Xeon).", "r²SCAN response to a field in VASP, 4 runs (95 to 103 atoms): 1,688 to 2,919 s each on 16 vCPUs (AMD EPYC).", "r²SCAN+rVV10 force constants in VASP, 4 runs (95 to 103 atoms): 593 to 1,526 s each on 16 vCPUs (AMD EPYC, Intel Xeon).", "r²SCAN+rVV10 elastic constants in VASP, 6 runs (95 to 103 atoms): 773 to 1,616 s each on 16 vCPUs (AMD EPYC, Intel Xeon).", "HSE06 levels in VASP, 4 runs (95 to 103 atoms): 157 to 369 s each on 16 vCPUs (AMD EPYC, Intel Xeon).", "r²SCAN optical spectrum in VASP, 4 runs (95 to 103 atoms): 763 to 1,176 s each on 16 vCPUs (AMD EPYC, Intel Xeon).", "r²SCAN response to a field in VASP (again, by damped steps, as the Born charges had missed their sum rule) (98 atoms): 2,802 s on 16 vCPUs (AMD EPYC)."]}